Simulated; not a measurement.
{"formula": "V2O5", "space_group": "P2_1/m", "property": "barrier to an ion's migration", "of": {"ion": "O", "charge": -2, "mechanism": "vacancy", "path": "the easiest"}, "method": {"name": "r²SCAN+rVV10 in a supercell, on paths from nudged elastic bands in the learned potential PET-MAD", "program": "The DFT code, with UPET 0.3.1 and ASE 3.30 for the paths", "known_error": "For doubly charged ions in crystals without moments we have compared only four barriers with measurements, which plain r²SCAN missed by 0.1 to 0.3 eV, three of them too low."}, "notes": ["The barrier is the least energy, above the lowest form of one isolated vacancy, at which the hops that were found join into an endless path. The energy to make the vacancy, its binding to other defects, and zero-point motion are left out.", "The supercell has 56 atoms and repeats every 9.4 Å, with the crystal's lattice held. The vacancy is made by removing O²⁻, against a uniform background charge, so no polaron goes with it.", "The potential's own figures come from structures that the learned potential PET-MAD relaxed and DFT didn't. The potential was trained on r²SCAN, and has no notion of charge.", "Within one search, any second potential only recalculates the energies, with no atom moved, and its figures aren't given here.", "An element's sites are numbered in the order in which the structure lists them.", "The search follows a limited number of forms and hops, and can miss a lower path.", "Fixed settings of the search for hops, unless a run says otherwise: BFGS relaxes the defect's forms to 0.015 eV/Å or for 150 steps, whichever comes first. Each hop is first relaxed halfway along, in up to 5 of the roomiest ways past the atoms in between. Only hops that may bear on a barrier, and a few more, get a band, by one of those ways. Another way gets one only if its middle lies below that band's top, so a lower way can be missed. A band starts with 5 to 9 images between its ends, and has springs of 1 eV/Å² and the improved tangent. FIRE moves it to 0.3 eV/Å or for 25 steps, and then, with its top image climbing and looser limits for the others, to 0.04 eV/Å or for 80 steps. A band that passes a resting place is split there. A top image that hasn't settled is then moved on its own, by BFGS. A hop is given up if its ends relax to other places, if over 0.12 eV/Å is left on its top image, or if an atom jumps over 2.2 Å between images. In a larger cell BFGS relaxes each form and saddle to 0.01 eV/Å or for 110 steps, with a saddle kept from moving along its band. Any band still running 120 minutes into the search is stopped, and so is any relaxation at 180 minutes.", "Fixed settings of DFT's correction of a hop: it takes up to 10 quasi-Newton steps, which start from the potential's force constants and move no atom over 0.2 Å. They end once the next is predicted to change the energy by under 0.02 eV, or 0.06 after the last that is allowed, and that change is added. A saddle whose first forces reach 0.15 eV/Å (rms) is also tested by a step off it, if any step is left.", "The remaining notes are on the crystal's structure and ground state.", "The measured crystal that matches it was made under high pressure, and may be only metastable at normal pressure.", "A real form can lie above another if it is made at high pressure or temperature. DFT can also misrank two forms, as r²SCAN puts rutile above anatase, and hcp Co above bcc.", "The gap in r²SCAN+rVV10 is typically 20 to 30% too narrow, by our tests."], "caution": "Some of these results are doubtful; see the notes after them.", "values": {"barrier_eV": 0.92, "path_crosses_the_crystal": "along b", "hops_calculated_in_DFT": [{"between": "O4 and O2", "length_Å": 2.78, "saddle_above_the_lowest_form_eV": 0.92}, {"between": "O1 and O3", "length_Å": 2.67, "direction": "in the ac plane", "saddle_above_the_lowest_form_eV": 1.07}, {"between": "O4 and O3", "length_Å": 2.71, "direction": "in the ac plane", "saddle_above_the_lowest_form_eV": 1.23}], "energy_above_the_lowest_form_eV": {"O1": 0.0, "O4": 0.13, "O3": 0.55, "O2": 0.78}, "neighbours_of_the_moving_ion": {"at_the_limiting_saddle": "1 V at 1.58 Å", "nearest_other_atom_there": "O at 2.53 Å", "nearest_V_there_had_they_not_moved": "1.37 Å", "nearest_V_when_it_is_on_its_lattice_site": "3 at 1.87 to 2.12 Å"}, "by_the_learned_potential_alone": {"barrier_without_size_correction_eV": null, "energies_along_the_limiting_hop_without_size_correction_eV": [0.06, 0.13, 0.43, 0.87, 1.01, 0.94, 0.85], "limiting_hop_bows_by_Å": 0.5}}, "structure": {"cell": {"a": 6.261, "b": 3.537, "c": 7.043, "beta": 90.46}, "sites": [["V", "2e", 0.1953, 0.25, 0.4002], ["V", "2e", 0.742, 0.25, 0.2181], ["O", "2e", 0.0369, 0.25, 0.1983], ["O", "2e", 0.261, 0.25, 0.6958], ["O", "2e", 0.4397, 0.25, 0.3242], ["O", "2e", 0.6765, 0.25, 0.0038], ["O", "2e", 0.8542, 0.25, 0.5325]], "relaxed_in": "r²SCAN+rVV10", "starting_structure": "a measured one from the Crystallography Open Database"}, "ground_state": {"method": "r²SCAN+rVV10", "program": "dft", "energy_above_hull_meV_per_atom": 16, "magnetic_order": "none"}, "notes_on_the_results": {"notes": ["As the potential relaxes it in this supercell, without DFT, the vacancy is lowest at O1. It is 0.06 eV higher at O4, 0.48 eV higher at O3, 0.83 eV higher at O2 and 1.07 eV higher at O5.", "The barrier isn't corrected for the strain between the defect and its periodic copies, which is often worth 0.1 eV. The potential's correction, from a cell of 280 atoms (14.2 Å), wasn't applied, since its energies shift there against each other by up to 0.35 eV, which is more than strain would explain, so the cell's size may matter more than usual. By a sum over point charges, the charge's interaction with its copies makes the barrier too high by about 0.5 eV divided by the static permittivity, which wasn't calculated.", "On the potential's vacancy and saddle, r²SCAN+rVV10 found forces of 0.27 eV/Å (rms). Relaxing them in r²SCAN+rVV10 moved atoms by up to 0.09 Å. That took 1 step for the vacancy and 1 step for the saddle.", "Of 32 candidate hops, the potential has a finished band for 18. With no correction for the cell's size, it has the limiting hop's top at 1.01 eV. The lowest hops that this calculation left to the potential are one from O1 to O4, of 2.63 Å along [201], with its top at 0.29 eV; one from O1 to O5, of 2.68 Å, at 1.36 eV; one from O2 to O5, of 2.49 Å, at 1.48 eV. Those with no finished band include one from O4 to O4, of 2.83 Å, whose roughly relaxed middle lies at 1.40 eV.", "No barrier is given for all three directions, since the search in the learned potential failed to reach the saddle of a hop that may decide the barrier, and a second search, in PET-OMat, gave no sound path either.", "The potential's own barrier has no value, since the vacancy's forms shift against each other by 0.35 eV between supercells of 56 and 280 atoms. Taken as they stand, its energies give 1.01 eV in this supercell.", "The remaining notes are on the crystal's structure and ground state.", "The crystal lies 16 meV per atom above another structure of this formula, one from our own calculations in space group P4/n."]}, "run_times": {"this_property": ["The learned potential PET-MAD, relaxations and nudged elastic bands for a vacancy's hops, then single points of the smaller cell in PET-OMat (55 atoms, at least 18 paths, minima and saddles relaxed again with 279 atoms): 62 min on 16 vCPUs (AMD EPYC).", "The learned potential PET-MAD, finite-difference Hessian to precondition DFT's steps, 7 runs (55 atoms): 53 to 66 s each on 4 vCPUs (AMD EPYC), summing to 7.1 min.", "r²SCAN+rVV10 single point, 18 runs (55 atoms, 1 k-point, charged cell): 10 to 15 s each on 4 vCPUs (AMD EPYC), summing to 4.0 min.", "Together these used 17 vCPU-hours."]}}